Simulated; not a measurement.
{"formula": "Ca3Pd2As4", "space_group": "C2/m", "property": "plasma frequency and Fermi velocity", "method": {"name": "r²SCAN", "program": "The DFT code and BoltzTraP2 26.3.1", "known_error": "In our tests on 28 metals, its plasma frequencies missed the measured ones by 13% in the median and were mostly too high, most of all in the magnets Fe and FeSn, at 1.7 and 2.6 times the measured."}, "notes": ["BoltzTraP2 interpolated the bands from 319 irreducible k-points. The sums over the Fermi surface are at 300 K, without spin–orbit coupling. The plasma frequency is Drude's, unscreened. All electrons are taken to have one mean free path λ, which isn't calculated. Correlations that make electrons heavier are left out."], "values": {"plasma_frequency_eV": 3.4, "rms_fermi_velocity_1e5_m_per_s": 5.09, "resistivity_times_mean_free_path_1e-16_ohm_m2": 25.3, "lowest_plasma_frequency_eV": 1.85, "highest_plasma_frequency_eV": 4.58, "resistivity_times_mean_free_path_along_best_axis_1e-16_ohm_m2": 16.4, "resistivity_times_mean_free_path_along_worst_axis_1e-16_ohm_m2": 71.0}, "structure": {"cell": {"a": 10.943, "b": 4.385, "c": 8.264, "beta": 101.15}, "sites": [["Ca", "2a", 0, 0, 0], ["Ca", "4i", 0.3371, 0, 0.3349], ["Pd", "4i", 0.3912, 0, 0.7168], ["As", "4i", 0.0584, 0, 0.3852], ["As", "4i", 0.2784, 0, 0.9398]], "relaxed_in": "r²SCAN", "starting_structure": "a calculated one from the Alexandria database"}, "ground_state": {"method": "r²SCAN", "program": "dft", "energy_above_hull_meV_per_atom": 32, "magnetic_order": "none"}, "notes_on_the_results": {"notes": ["The plasma frequency is 4.58 eV along b, 3.20 at 13° from [10−1] and 1.85 at 20° from the normal to the ab plane, with a root mean square of 3.40. On their own k-mesh, these sums have 0.37 states per eV and atom at the Fermi level.", "The resistivity times λ is 16.4 × 10⁻¹⁶ Ω m² along b, 23.1 at 11° from a and 71.0 at 11° from the normal to the ab plane, with a harmonic mean of 25.3."]}, "run_times": {"this_property": ["r²SCAN single point with band energies, 3 runs (9 atoms, 240 k-points): from 14 s (bands at 124 k-points) to 24 s (bands at 320 k-points) on 16 vCPUs (AMD EPYC), summing to 58 s.", "BoltzTraP2, band interpolation and Boltzmann transport, 2 runs (9 atoms, 3 bands): 4 s (124 irreducible k-points) and 4 s (319 irreducible k-points) on 4 vCPUs (AMD EPYC).", "Together these used 16 vCPU-minutes."]}}